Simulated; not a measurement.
{"fragment": "Al(N(CH3)2)3Cl", "formula": "AlC6H18N3Cl", "face": "Ni₂Al₃(10-11)", "about": "Part of a network of reactions for the thermal atomic layer deposition of Ni2Al3 on itself. The slab was cut from the crystal at rev-vdW-DF2's lattice (a = 4.023, c = 4.895 Å), and is 8.5 Å thick, with its lowest 56% of atoms held and Al outermost. In rev-vdW-DF2 it had the lowest surface energy of 27 endings of 9 low-index faces that aren't polar, each in its smallest cell, at chemical potentials midway between those of the film's equilibria with its two neighbouring solids. In rev-vdW-DF2's tests of this slab with Cl, CO and an adatom, a finer k-mesh than the energies' moved an energy of adsorption by up to 0.01 eV (0.9%), a wider cell (where the site was the same) by 0.01 eV (0.9%), and more held layers by 0.04 eV (2.9%), where the percentages are of those energies' mean size.", "method": "Plane-wave PAW DFT. rev-vdW-DF2 made the structures and vibrations, from starts that learned potentials proposed, and r²SCAN+rVV10, optB88-vdW and RPBE are single points on those structures. optB88-vdW is close kin to rev-vdW-DF2, so their agreement shows little, and RPBE has no dispersion, so it binds large fragments too weakly. A star marks what is adsorbed. Each fragment is alone in its cell on a clean face, where a film that grows is crowded and rough. Energies are electronic, with no zero-point energy unless they say so. The slab is Al96Ni48, with its lowest 80 atoms held, in a cell of 1.93 nm² by 27.5 Å, with a dipole correction. Its k-mesh is 2×2 shifted for structures and 3×3 for energies, which are extrapolated from a Gaussian smearing of 0.2 eV. Each energy had a search for lower electronic states. rev-vdW-DF2's also tested for a magnet, and the other methods have spin only where it found one. Free molecules and solids were relaxed in rev-vdW-DF2 too, in cells and meshes of their own, and each method has one cutoff for them and the slab. Atoms count as bonded within 1.22 times the sum of their covalent radii plus 0.1 Å, and hollows of different stacking aren't told apart. Wavenumbers are with the slab held still, so by the reduced mass the stretch of a bond to one of its atoms is too low, by up to about half where that atom is much the lighter.", "search": "The learned potential PET-MAD relaxed 112 starts, which were made by docking it at random sites. It then tried 96 changes to the lowest. Another learned potential relaxed 144 more starts. DFT relaxed 4 of the proposed structures.", "known_errors": ["Against 9 binding energies of H, O and small molecules on Ru, Rh and Ir, derived from measurements, the mean absolute error was 0.33 eV (29% of the mean size) in rev-vdW-DF2, 0.49 (43%) in r²SCAN+rVV10, 0.33 (29%) in optB88-vdW and 0.29 (25%) in RPBE. In rev-vdW-DF2, all of them were too strong. RPBE's error is mostly that of NH₃ and two alkanes, which it binds too weakly or not at all. In rev-vdW-DF2, 7 differences between them of over 0.2 eV (0.61 on average) were 25% off, and 100% had the right sign. So rev-vdW-DF2 missed our pass mark (0.2 eV and 25%, with differences under 50% off and 85% right in sign). Trends between faces are barely tested. No measured case had a halogen, a precursor or a large ligand, or was on Mo or a compound.", "In all 26 whole reactions that were checked against tabulated enthalpies (of metal halides, carbonyls and RuO₄), all four methods put the way from the gaseous precursor to the film too far uphill, by a mean 1.6 to 1.9 eV a molecule (47% to 57% of the mean size). Their spread doesn't show this error, and how it's shared among the steps is unknown.", "A random 75 early fragments were searched again, about three times as hard and from another seed. In rev-vdW-DF2 that found a state over 0.1 eV lower (3% of a mean formation energy) in 6 of them, by at most 0.8 eV. The larger ones among them had had about 50 to 65 starts on PET-MAD, where later ones have 112."], "first_starts_that_became_something_else_on_PET-MAD": {"Al(N(CH3)2)3* + Cl*": 32, "Al(N(CH3)2)2Cl* + N(CH3)2*": 4, "Al(N(CH3)2)2* + N(CH3)2* + Cl*": 1}, "formation_energy_eV": {"reaction": "Al(solid) + 6 CH4(g) + 3 NH3(g) + HCl(g) → Al(N(CH3)2)3Cl* + 8 H2(g)", "rev-vdW-DF2": 0.1, "r²SCAN+rVV10": 0.49, "optB88-vdW": -0.41, "RPBE": 3.95, "range": "4.36 eV, 352% of their mean size (0.90 eV without RPBE)", "signs": "differ"}, "in_rev-vdW-DF2": {"bonded": "Al to 1 Al; N to 1 Al (×3)", "bonds_to_the_slab_Å": {"Al1–Al(s)": [3.15], "N6–Al(s)": [2.1], "N15–Al(s)": [2.09], "N24–Al(s)": [2.08]}, "own_bonds_Å": {"Al1–N6": 1.92, "C2–N6": 1.49, "N6–C7": 1.49, "Al1–N15": 1.97, "C11–N15": 1.5, "N15–C16": 1.5, "Al1–N24": 1.97, "C20–N24": 1.5, "N24–C25": 1.5, "Al1–Cl29": 2.17}, "bader_charge_e": -1.17, "bader_charges_e": {"Al1": 2.39, "C2": 0.26, "N6": -1.5, "C7": 0.26, "C11": 0.27, "N15": -1.48, "C16": 0.26, "C20": 0.27, "N24": -1.48, "C25": 0.26, "Cl29": -0.81}, "work_function_eV": {"clean": 3.88, "with_it": 3.51}, "largest_move_of_a_slab_atom_Å": 0.35, "wavenumbers_cm-1": "56 70 73 112 123 133 164 169 179 201 207 216 220 232 234 235 245 246 249 253 270 329 336 366 418 424 431 464 469 509 566 568 611 859 862 880 977 981 994 1056 1063 1066 1074 1082 1083 1133 1137 1142 1179 1181 1186 1368 1377 1378 1400 1402 1406 1412 1418 1419 1421 1429 1429 1441 1446 1447 1452 1460 1475 2902 2904 2905 2908 2914 2919 2958 2959 2968 2971 2976 2979 3005 3006 3013 3035 3037 3040", "poses_and_their_eV_above_it_on_the_structures_mesh": [["Al to 1 Al; N to 1 Al (×3)", 0.0], ["Al to 1 Al; N to 1 Al (×3)", 0.1], ["Al to 3 Al; N to 1 Al (×3)", 0.14], ["Al to 1 Al; N to 1 Al (×3)", 0.26]], "structure_Å": "Al1 0.00 0.00 2.80; C2 -2.78 0.43 2.80; H3 -3.03 -0.53 2.32; H4 -2.71 0.29 3.89; H5 -3.62 1.12 2.59; N6 -1.53 1.01 2.24; C7 -1.50 2.39 2.80; H8 -2.47 2.89 2.60; H9 -0.72 3.00 2.33; H10 -1.34 2.37 3.90; C11 -1.45 -2.53 3.00; H12 -2.39 -2.22 2.52; H13 -1.50 -2.28 4.08; H14 -1.38 -3.62 2.89; N15 -0.26 -1.90 2.35; C16 0.89 -2.64 2.94; H17 1.84 -2.36 2.46; H18 0.95 -2.46 4.03; H19 0.77 -3.72 2.76; C20 1.74 2.33 2.99; H21 1.09 3.06 2.50; H22 1.49 2.28 4.07; H23 2.78 2.70 2.89; N24 1.65 0.98 2.35; C25 2.79 0.22 2.95; H26 3.73 0.76 2.76; H27 2.64 0.11 4.03; H28 2.90 -0.76 2.48; Cl29 -0.03 0.02 4.97; Al(s) -1.43 0.95 0.15; Al(s) -0.40 -2.09 0.28; Al(s) 1.78 1.17 0.28"}, "run_times": ["a search for a fragment's poses with the learned potential PET-MAD (173 atoms): 1,578 s on 16 vCPUs (Intel Xeon).", "relaxations with a learned potential, and not DFT (173 atoms): 40 s on one shared H100.", "rev-vdW-DF2 relaxation of a slab, 5 runs (144 to 173 atoms): 128 to 308 s each on 16 vCPUs (AMD EPYC, Intel Xeon).", "rev-vdW-DF2 single point on a slab, with a search for lower electronic states, 2 runs (144 atoms): 99 to 707 s each on 16 vCPUs (AMD EPYC, Intel Xeon).", "r²SCAN+rVV10 single point on a slab, with a search for lower electronic states, 2 runs (144 to 173 atoms): 380 to 398 s each on 16 vCPUs (AMD EPYC, Intel Xeon).", "optB88-vdW single point on a slab, with a search for lower electronic states, 2 runs (144 to 173 atoms): 102 to 231 s each on 16 vCPUs (AMD EPYC, Intel Xeon).", "RPBE single point on a slab, with a search for lower electronic states, 2 runs (144 to 173 atoms): 76 to 252 s each on 16 vCPUs (AMD EPYC, Intel Xeon).", "a run of the DFT code that needed more memory (173 atoms): 323 s on 16 vCPUs (AMD EPYC).", "rev-vdW-DF2 single point on a slab, with a search for lower electronic states (173 atoms): 381 s on 32 vCPUs (AMD EPYC).", "rev-vdW-DF2 force constants of an adsorbate by finite differences in the DFT code, 5 runs (173 atoms): 1,345 to 3,103 s each on 16 vCPUs (AMD EPYC, Intel Xeon)."]}